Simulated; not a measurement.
{"formula": "CsLiPaSe3", "space_group": "Cmcm", "property": "refractive index and optical absorption", "method": {"name": "r²SCAN+rVV10 by independent particles, moved to HSE06's gap, without excitons, local fields, phonons or spin–orbit coupling", "program": "dft", "known_error": "We have no test on magnets, and in our tests on 54 other crystals with direct gaps over 1.2 eV, it missed the refractive index measured below the gap by 3% on average."}, "notes": ["Spin–orbit coupling, which is left out, splits a partly filled f shell, and may change the gap and this spectrum markedly.", "The onsets share the error of HSE06's gap. We have no test on such magnets, and in our tests on four magnetic dioxides of actinides HSE06 missed the measured gap by 0.3 eV on average.", "The remaining notes are on the crystal's structure and ground state.", "Few compounds of Pa have been made, so a missing competing phase is likelier than usual.", "A partly filled 5f shell has several states in r²SCAN, and a calculation can end in one that is up to 0.1 eV per atom above the lowest, with another gap and another ranking of the magnetic orders.", "r²SCAN puts the filled 5f levels of protactinium too high and the empty ones too low, so the real gap may be much wider than r²SCAN's.", "With spin–orbit coupling a gap in r²SCAN+rVV10 is usually too narrow, so it needn't be nearer the real one than the gap without.", "r²SCAN+rVV10 can choose the wrong magnetic order, or give one to a crystal that really has none."], "caution": "Some of these results are doubtful; see the notes after them.", "values": {"refractive_index_at_long_wavelengths": 2.16, "electronic_permittivity": 4.68, "refractive_index_at_589_nm": 2.26, "refractive_index_at_589_nm_by_polarisation": {"along a": 2.34, "along b": 2.15, "along c": 2.29}, "birefringence_at_long_wavelengths": 0.156, "birefringence_at_589_nm": 0.192, "abbe_number": null, "onset_of_direct_absorption_at_1_per_μm_eV": 2.65, "onset_above_band_gap_eV": 0.23, "onset_of_direct_absorption_at_10_per_μm_eV": 4.52, "direct_absorption_at_589_nm_per_μm": 0, "efficiency_of_an_ideal_solar_cell_0.5_μm_thick_by_direct_absorption_percent": 8.7}, "structure": {"cell": {"a": 4.282, "b": 15.323, "c": 11.085}, "sites": [["Cs", "4c", 0, 0.2606, 0.25], ["Li", "4c", 0, 0.5406, 0.25], ["Pa", "4a", 0, 0, 0], ["Se", "4c", 0, 0.9512, 0.25], ["Se", "8f", 0, 0.3799, 0.5495]], "relaxed_in": "r²SCAN+rVV10", "starting_structure": "a calculated one from the Open Quantum Materials Database"}, "ground_state": {"method": "r²SCAN+rVV10", "program": "dft", "energy_above_hull_meV_per_atom": 0, "magnetic_order": "antiferromagnetic"}, "notes_on_the_results": {"notes": ["Every transition is moved up by 1.54 eV, which makes the least direct gap 2.43 eV, as in HSE06. That is also its band gap, to within 0.02 eV.", "The transition across r²SCAN+rVV10's least direct gap is forbidden or nearly so: its Kane energy 2|p|²/m is under 0.01 eV. The first transition at that point whose mean Kane energy is 1 eV or more lies 2.95 eV higher.", "Some polarisation reaches 1 per μm at 2.43 eV, and at 2.92 eV all of them do, a spread of 0.49 eV. By axis, it is first reached at 2.47 eV along a, 2.78 eV along b and 2.43 eV along c. In between, the strongest absorption falls back to 0.74 per μm, at 2.58 eV.", "Up to 9 eV, the mean ε₂, smoothed by 0.1 eV, has 5 peaks, of which the lowest in energy and the most prominent are 0.35 at 2.9 eV, 6.9 at 5.2 eV, 6.4 at 6.7 eV and 6.3 at 8.5 eV.", "The mean index rises by 0.0782 from 656 to 486 nm, for an Abbe number of 16.1, which doesn't count, since the crystal absorbs at or near those wavelengths.", "Sunlight (AM1.5G) offers 7.2 mA/cm² above the band gap of 2.42 eV, of which a film 500 nm thick on a mirror, with no reflection at its front, absorbs 4.5. With only the radiative loss of a perfect absorber with that gap, a film's efficiency would be 8.7%. That is as uncertain as the absorption near the edge.", "The shift exceeds the gap that it corrects, so the strength of the absorption near the edge is uncertain. Where that absorption is strong, the index is uncertain too, even at long wavelengths. In a magnet one shift for all transitions is crude, and those within an ion's own shell, which colour many such crystals, are missing. With Pa, spin–orbit coupling could lower the edge by anything from almost nothing to about 1.2 eV, and no value from this spectrum is corrected for that. If p, d or f levels of Pa form a band edge, spin–orbit coupling mixes them, which can brighten a weak or forbidden transition, though not one that parity forbids, and can shrink the spread between polarisations. r²SCAN+rVV10 misplaces the f levels of Pa, so the transitions from or to them are unreliable.", "The remaining notes are on the crystal's structure and ground state.", "The ground state's moments on protactinium are the spins alone, without the orbital moments that spin–orbit coupling brings. The real moments on protactinium, and their order, may be quite different, or they may vanish.", "The ground state's band edges weren't searched for again with spin–orbit coupling, so its gap with that may be too wide."]}, "run_times": {"this_property": ["HSE06 single point with band energies, 2 runs (24 atoms, 12 k-points, bands at 7 k-points, spin-polarised): 12 to 15 min each on 32 vCPUs (Intel Xeon).", "PBEsol+U single point, 2 runs (24 atoms, 4 k-points, spin-polarised): 23 to 89 s each on 4 vCPUs (Intel Xeon).", "PBEsol+U single point (24 atoms, 4 k-points, spin-polarised): 88 s on 16 vCPUs (AMD EPYC).", "PBEsol+U search for the lowest filling of the orbitals (24 atoms, 4 k-points, spin-polarised, light settings): 8.6 min on 4 vCPUs (Intel Xeon).", "r²SCAN+rVV10 single point with independent-particle optics, 2 runs (24 atoms, 60 k-points, spin-polarised): 2.1 min (1 k-point for the optics, 86 empty bands) and 89 min (175 empty bands, k·p interpolation between the k-points) on 16 vCPUs (Intel Xeon).", "Together these used 39 vCPU-hours."]}}